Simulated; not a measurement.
{"formula": "CuInTe2", "space_group": "I-42d", "property": "the elastic constants, and the bulk, shear and Young's moduli", "method": {"name": "small strains, starting from the crystal as relaxed in r²SCAN+D3", "program": "our DFT code", "run_in": "r²SCAN+D3", "as_run": ["Our DFT code strained the relaxed crystal, in r²SCAN+D3."], "in_general": "The cell is strained slightly along each independent direction, its atoms are relaxed, and the elastic constants are read from the stresses, in the ground state's own method and magnetic order. The moduli are Hill's means for a dense polycrystal at 0 K. They say how a perfect crystal gives at first, and nothing of when it yields or breaks. Our DFT code, VASP or ABINIT gives the forces and stresses, and our own scripts fit the constants to them. Outside our DFT code they also relax the atoms, and they correct VASP's stress for its cutoff."}, "notes": ["Our DFT code strained the relaxed crystal, in r²SCAN+D3."], "values": {"bulk_modulus_in_GPa": 52, "shear_modulus_in_GPa": 22, "Young's_modulus_in_GPa": 58}, "structure": {"cell": {"a": 6.196, "c": 12.41}, "sites": [["Cu", "4a", 0, 0, 0], ["In", "4b", 0, 0, 0.5], ["Te", "8d", 0.2159, 0.25, 0.125]], "relaxed_in": "r²SCAN+D3", "starting_structure": "a measured one from the Crystallography Open Database"}, "notes_on_the_results": {"notes": ["Elastic constants in GPa (atoms relaxed under strains of about 1%, x along a and y in the plane of a and b): C₁₁ = 70.0, C₁₂ = 43.2, C₁₃ = 42.4, C₃₃ = 69.2, C₄₄ = 30.3, C₆₆ = 30.7.", "A polycrystal, by Hill's mean: bulk modulus 51.7 GPa, shear modulus 22.0 GPa, Young's modulus 57.8 GPa, Poisson's ratio 0.31."]}, "run_times": {"this_calculation": ["Our DFT code, r²SCAN+D3 relaxation in a fixed cell for the elastic constants, 4 runs (8 atoms, 11×11×11 k-mesh): from 2.9 min (6 steps) to 6.1 min (5 steps) on 16 vCPUs (Intel Xeon), summing to 18 min."]}}